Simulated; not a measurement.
{"formula": "Ba2TiO3(TeO3)", "space_group": "R3", "property": "Bader charges", "method": {"name": "r²SCAN, with Bader's analysis of the density", "program": "our DFT code", "known_error": "In our tests on over 100 crystals, our DFT code's and VASP's mean charges of an element differed by 0.01 e in the median, and by about 0.3 e at most, in perchlorates, where our DFT code's match a calculation with all the electrons."}, "notes": ["Sites are numbered by element in the order of the structure's list, and are given only where an element's atoms differ by 0.05 e or more.", "A Bader charge is not an oxidation state: in a salt it's usually smaller, and in an alloy it also counts how the atoms share the space.", "Our own script averages the atoms' charges, and gives any maximum of the density on a bond between two like atoms of a non-metal or metalloid to those atoms.", "The values leave out spin–orbit coupling.", "The remaining notes are on the crystal's structure and ground state.", "The gap in r²SCAN is typically 20 to 30% too narrow, by our tests."], "structure": {"cell": {"a": 5.92, "c": 15.01}, "sites": [["Ba", "3a", 0, 0, 0], ["Ba", "3a", 0, 0, 0.4925], ["Ti", "3a", 0, 0, 0.7446], ["Te", "3a", 0, 0, 0.2422], ["O", "9b", 0.1521, 0.8125, 0.842], ["O", "9b", 0.1506, 0.3578, 0.3545]], "relaxed_in": "r²SCAN", "starting_structure": "a calculated one from the Alexandria database"}, "values": {"mean_charges_e": {"Ba": 1.61, "Ti": 2.23, "Te": 2.35, "O": -1.3}, "charges_of_unlike_sites_e": {"O1": -1.35, "O2": -1.26}, "mean_basin_volumes_Å3": {"Ba": 23.1, "Ti": 7.4, "Te": 13.9, "O": 14.1}}, "ground_state": {"method": "r²SCAN", "program": "our DFT code", "energy_above_hull_meV_per_atom": 102, "magnetic_order": "none"}, "run_times": {"this_property": ["Our DFT code, r²SCAN single point with Bader charges (10 atoms, 320 k-points): 21 s on 4 vCPUs (AMD EPYC)."]}}